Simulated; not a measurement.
{"formula": "BiVO4", "space_group": "Pbcn", "property": "electric field gradients and quadrupole couplings", "method": {"name": "r²SCAN", "program": "dft", "known_error": "In our tests on 74 crystals, 83 quadrupole couplings of various elements lay typically 10% from the measured ones, and within 25% four times in five, though small ones can be far off."}, "notes": ["The gradients are for atoms at rest. Vzz is the tensor's principal value of largest size. A coupling is the size of eQVzz/h, for the isotope's tabulated quadrupole moment Q (Stone, IAEA, INDC(NDS)-0833, 2021, and for Bi arXiv:2503.19488). A site's number counts its element's sites in the structure's order. The gradients are calculated with harder PAW data than usual, which can change the gradients at elements other than Bi by about a tenth.", "Spin–orbit coupling is left out, which can move the gradients at and beside Bi. In our tests it moved some heavy elements' by next to nothing, and Bi's in Bi₂Se₃ by over half.", "The remaining notes are on the crystal's structure and ground state.", "A real form can lie above another if it is made at high pressure or temperature. DFT can also misrank two forms, as r²SCAN puts rutile above anatase, and hcp Co above bcc.", "With spin–orbit coupling a gap in r²SCAN is usually too narrow, so it needn't be nearer the real one than the gap without."], "caution": "Some of these results are doubtful; see the notes after them.", "values": {"sites": {"Bi": {"Vzz_1e21_V_per_m2": 11.4, "asymmetry": 0.82, "Vzz_axis": "at 52° to its shortest bond (to O)", "isotope": "209Bi", "quadrupole_coupling_size_MHz": 117, "highest_NQR_line_MHz": 18.3}, "V": {"Vzz_1e21_V_per_m2": -3.65, "asymmetry": 0.57, "isotope": "51V", "quadrupole_coupling_size_MHz": 4.59, "highest_NQR_line_MHz": 0.949}, "O1": {"Vzz_1e21_V_per_m2": 1.88, "asymmetry": 0.67, "isotope": "17O", "quadrupole_coupling_size_MHz": 1.16, "highest_NQR_line_MHz": 0.325}, "O2": {"Vzz_1e21_V_per_m2": -4.99, "asymmetry": 0.12, "isotope": "17O", "quadrupole_coupling_size_MHz": 3.09, "highest_NQR_line_MHz": 0.923}}}, "measured": ["Measured on BiVO4 (C2/c): field gradient asymmetry 0.38 (for V, by solid-state ⁵¹V NMR, on a polycrystal).", "Measured on BiVO4 (C2/c): quadrupole coupling 4.97 MHz (for V, for ⁵¹V, by solid-state nuclear magnetic resonance, on a polycrystal)."], "structure": {"cell": {"a": 5.022, "b": 11.98, "c": 5.306}, "sites": [["Bi", "4c", 0, 0.1148, 0.25], ["V", "4c", 0, 0.3935, 0.25], ["O", "8d", 0.1468, 0.3076, 0.0437], ["O", "8d", 0.2443, 0.0343, 0.9154]], "relaxed_in": "r²SCAN", "starting_structure": "a measured one from the Crystallography Open Database"}, "ground_state": {"method": "r²SCAN", "program": "dft", "energy_above_hull_meV_per_atom": 8, "magnetic_order": "none"}, "notes_on_the_results": {"notes": ["By Löwdin's projections, Bi's p orbital along the axis of Vzz holds 0.47 electrons, and the two across it 0.50 each on average. These counts move charge from anions to cations, so they compare only between sites with like neighbours, and to about 0.03 electron. So small an imbalance says little about the gradient.", "Where the asymmetry is near 1, Vzz's sign and axis say little.", "The remaining notes are on the crystal's structure and ground state.", "The crystal lies 8 meV per atom above another structure of this formula, one from the Materials Project in space group I4_1/a.", "Without spin–orbit coupling, a wide gap in r²SCAN of an oxide of Bi is typically within about 10% of the measured edge of absorption."]}, "run_times": {"this_property": ["r²SCAN single point with electric field gradients (24 atoms, 144 k-points, 800 eV cutoff): 25 s on 16 vCPUs (Intel Xeon).", "r²SCAN single point (24 atoms, 144 k-points): 9 s on 16 vCPUs (AMD EPYC).", "Together these used 9.1 vCPU-minutes."]}}